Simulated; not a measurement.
{"formula": "TaW5Mo3", "space_group": "P-1", "property": "electric field gradients and quadrupole couplings", "method": {"name": "r²SCAN", "program": "dft", "known_error": "In our tests on 74 crystals, 83 quadrupole couplings of various elements lay typically 10% from the measured ones, and within 25% four times in five, though small ones can be far off."}, "notes": ["Spin–orbit coupling is left out, which can move the gradients at and beside Ta and W. In our tests it moved some heavy elements' by next to nothing, and Bi's in Bi₂Se₃ by over half."], "caution": "Some of these results are doubtful; see the notes after them.", "structure": {"cell": {"a": 5.266, "b": 7.1, "c": 8.252, "alpha": 104.96, "beta": 100.01, "gamma": 97.74}, "sites": [["Ta", "2i", 0.1643, 0.6649, 0.167], ["W", "2i", 0.0008, 0.0024, 0.3347], ["W", "2i", 0.1708, 0.6705, 0.8306], ["W", "2i", 0.3301, 0.3323, 0.6647], ["W", "2i", 0.3335, 0.3341, 0.3337], ["W", "2i", 0.4989, 0.9997, 0.8328], ["Mo", "1a", 0, 0, 0], ["Mo", "1f", 0.5, 0, 0.5], ["Mo", "2i", 0.1661, 0.6672, 0.5015], ["Mo", "2i", 0.3354, 0.3314, 0.9999]], "relaxed_in": "r²SCAN", "starting_structure": "a calculated one from the Alexandria database"}, "values": {"sites": null}, "ground_state": {"method": "r²SCAN", "program": "dft", "energy_above_hull_meV_per_atom": 17, "magnetic_order": "none"}, "notes_on_the_results": {"notes": ["The gradients are for atoms at rest. Vzz is the tensor's principal value of largest size, in 10²¹ V/m², and η its asymmetry. C_Q is the size of eQVzz/h, for ⁹⁵Mo, which has spin 5/2 and Q = −22 mb (Stone, IAEA, INDC(NDS)-0833, 2021). A site's number counts its element's sites in the structure's order. None is given as a value, since a gradient at Mo didn't settle.", "At Mo1, Vzz = −2.24 at 52° to its shortest bond (to W) and η = 0.34, so ⁹⁵Mo has C_Q = 1.19 MHz and its highest NQR line at 0.350 MHz. A coarser mesh of k-points changes it by 12%.", "At Mo2, Vzz = −2.20 at 45° to its shortest bond (to W) and η = 0.46, so ⁹⁵Mo has C_Q = 1.17 MHz and its highest NQR line at 0.337 MHz. A coarser mesh of k-points changes it by 13%.", "The gradient at Mo3 didn't settle, since its Vzz of about +0.80 changes by 0.25 on a coarser mesh of k-points.", "At Mo4, Vzz = −1.15 at 55° to its shortest bond (to W) and η = 0.41, so ⁹⁵Mo has C_Q = 0.610 MHz and its highest NQR line at 0.177 MHz. A coarser mesh of k-points changes it by 19%.", "By Löwdin's projections, Mo1's d orbitals hold 5.26 electrons, and dxy + dx²−y² − (dxz + dyz)/2 − dz² is −0.02, with z along the axis of Vzz; Mo2's d orbitals hold 5.26 electrons, and dxy + dx²−y² − (dxz + dyz)/2 − dz² is −0.03, with z along the axis of Vzz; Mo4's d orbitals hold 5.30 electrons, and dxy + dx²−y² − (dxz + dyz)/2 − dz² is +0.01, with z along the axis of Vzz. These counts move charge from anions to cations, so they compare only between sites with like neighbours, and to about 0.03 electron. A positive imbalance makes Vzz more positive, but uneven p orbitals, which aren't counted, often outweigh it.", "Vzz at other sites: Ta −2.03, W1 +2.65, W2 +1.74, W3 +2.97 (with η = 0.84, so of unsure sign), W4 −2.68, W5 +0.55. Vzz at Ta, W2 and W5 is unsure, since it changes much with the k-points.", "At another element's site that isn't called unsure, a coarser mesh of k-points may change the gradient by up to a quarter, or by 0.04 × 10²¹ V/m² where it is small."]}, "run_times": {"this_property": ["r²SCAN single point with electric field gradients, 2 runs (18 atoms): 64 s (360 k-points) and 82 s (672 k-points) on 16 vCPUs (Intel Xeon).", "r²SCAN single point (18 atoms, 360 k-points): 2.1 min on 16 vCPUs (Intel Xeon).", "Together these used 73 vCPU-minutes."]}}